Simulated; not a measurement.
{"formula": "Pd5SnP", "space_group": "P4/mmm", "property": "electron–phonon coupling and superconductivity", "method": {"name": "Harmonic phonons and their coupling to the electrons by linear response in PBEsol, with spin–orbit coupling, and then the isotropic Eliashberg equations, with an assumed μ* of 0.13, the conventional value (arXiv:cond-mat/9604124), which we take at the phonons' root mean square energy", "program": "dft", "known_error": "In our tests on 11 heavy superconductors it gave 0.4 to 3.4 times the measured transition temperatures, and typically 0.8 times."}, "notes": ["The mesh of phonons stands for a supercell 12 Å wide. The electrons' smearing of 0.4 eV, with which the phonons were calculated, can hide a weak charge-density wave. For the sums over the Fermi surface, the phonons and their coupling were interpolated onto a much denser mesh.", "A transition temperature of zero means that none was found down to 0.1 K.", "It's in PBEsol since we don't run r²SCAN's linear response with spin–orbit coupling."], "caution": "Some of these results are doubtful; see the notes after them.", "structure": {"cell": {"a": 3.958, "c": 6.969}, "sites": [["Pd", "1a", 0, 0, 0], ["Pd", "4i", 0, 0.5, 0.2989], ["Sn", "1c", 0.5, 0.5, 0], ["P", "1b", 0, 0, 0.5]], "relaxed_in": "r²SCAN", "starting_structure": "a calculated one from the Materials Project"}, "values": {"electron_phonon_coupling_lambda": 0.32, "lambda_by_the_element_that_moves": {"Pd": 0.25, "Sn": 0.04, "P": 0.03}, "three_lowest_branches_share_of_lambda_percent": 37, "most_strongly_coupled_share_of_the_zone_that_gives_half_of_lambda_percent": 42, "superconducting_temperature_K": 0.0, "superconducting_temperature_at_other_mu_star_K": {"0.10": 0.11, "0.16": 0}, "superconducting_temperature_anisotropic_K": 0.0, "sommerfeld_coefficient_with_phonon_enhancement_mJ_per_K2_per_mol_of_formula_units": 9.0, "states_of_both_spins_at_fermi_level_per_eV_per_atom": 0.41, "plasma_energy_eV": 4.4, "root_mean_square_fermi_speed_1e6_m_per_s": 0.53, "coupling_weighted_logarithmic_mean_phonon_energy_meV": 13, "coupling_weighted_root_mean_square_phonon_energy_meV": 18, "lambda_times_mean_square_phonon_energy_meV2": 110, "phonon_energy_below_which_half_of_lambda_lies_meV": 13, "highest_phonon_energy_meV": 42}, "ground_state": {"method": "r²SCAN", "program": "dft", "energy_above_hull_meV_per_atom": 0, "magnetic_order": "none"}, "notes_on_the_results": {"notes": ["The values aren't for the structure given, but for the one to which it relaxes again in PBEsol without spin–orbit coupling, where its volume is 2.1% smaller.", "With an eighth of the points on the mesh for the Fermi surface, λ comes out within 1%. The full mesh's density of states is within 3% of the converged one. The phonons' own mesh wasn't refined. At q = (0.5, 0, 0), q = (0.5, 0, 0.5), q = (0.5, 0.5, 0) and q = (0.5, 0.5, 0.5) in the reciprocal axes of the cell that is given, where a distortion would double the primitive cell, the phonons are merely interpolated, so an instability there could be missed."]}, "run_times": {"this_property": ["PBEsol single point, 2 runs (7 atoms): 5 s (96 k-points) and 12 s (810 k-points) on 4 vCPUs (AMD EPYC).", "PBEsol relaxation (7 atoms, 384 k-points, 6 steps): 12 s on 4 vCPUs (AMD EPYC).", "PBEsol+SOC DFPT electron–phonon coupling with its ground state, Boltzmann resistivity and Eliashberg equations (7 atoms, 486 k-points, 18-point q-mesh, 9,216-point fine k- and q-mesh): 22 min on 60 vCPUs (Intel Xeon).", "Together these used 22 vCPU-hours."]}}